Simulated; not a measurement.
{"property": "formation energy and charge levels of a defect in a 2D semiconductor or insulator", "host": "monolayer GaS (GaSe type)", "formula": "GaS", "defect": "an adatom of Sb", "symbol": "Sb_ad", "series": ["Adatoms on monolayer GaS, with what is put in changing", "Monolayers with Sb as an adatom, with the host changing"], "method": "Plane-wave PAW DFT in our DFT code, on a free-standing monolayer that repeats only in its plane, with no symmetry and no vibrations. r²SCAN+rVV10 made 114 rough relaxations in a cell of 48 sites at one k-point, from different sites, remade bonds, random moves and net spins, and from the lowest neutral shapes among 120 relaxations in the learned potential PET-MAD and in another. r²SCAN+rVV10 relaxed the lowest few at each charge in the main cell of 144 sites at Γ, and HSE06, which has no dispersion here, relaxed the lowest few of those, and each charge's shape at the next. r²SCAN+rVV10 also tried HSE06's lowest. rev-vdW-DF2 relaxed only r²SCAN+rVV10's lowest, or failing that HSE06's. Each of these three functionals has its own lattice, which is held. Forces were brought under 0.025 eV/Å. The charges from −2 to +2 were tried. The screened hybrid is a single point on HSE06's structure. It is r²SCAN with a share of exact exchange that follows the sheet's calculated screening, from 15% at short range to 100% at long range. Spin–orbit coupling is only in the values that name it, which are single points with any moment along the normal. Each listed charge's lowest state in the main cell was tested by our DFT code's search for lower electronic states. A charged cell is corrected to a lone defect by our own form of the dielectric-slab correction (after Komsa and others, Phys. Rev. X 4, 031044), with r²SCAN+rVV10's static polarisabilities and the far atoms' potentials.", "lab_check_and_known_error": "This kind missed its lab check for levels, sites and ionisation energies, and passed it for the type of doping. The levels were measured by tunnelling in Mo and W dichalcogenides on substrates, while these sheets are free, and are themselves uncertain by 0.1 to 0.35 eV. With spin–orbit shifts added, HSE06's one-electron levels missed 21 measured depths by 0.30 eV on average (14% of the gap, against a mark of 10%), mostly by being shallower, and ordered 87% of clearly different pairs rightly. Its charge transition levels missed 12 by 0.29 eV (15%), the screened hybrid's by 0.27 (14%), and both ordered only 55% rightly. HSE06 had the measured type of doping in 24 of 26 cases, and the site, shape or spin in 10 of 14, some of them measured on thicker crystals, and two hosts' ionisation energies missed by 3% on average. Before doubtful measurements were set aside those were 25 of 29, 10 of 15 and, for three hosts, 6%. No formation energy was checked against a measurement. In r²SCAN+rVV10, and mostly in Mo and W dichalcogenides, a cell about twice as large moved formation energies and levels by 0.02 eV on average (under 1% of the mean energy or gap), though a shallow carrier's can move by 0.2. In that functional VASP repeated 49 formation energies to 0.02 eV on average (0.7% of their mean size), and 99 levels to under 0.01 eV (0.3% of the gap). In 59 cases from across this kind, a search with three times the starts found an HSE06 state that was over 0.1 eV lower (4% of a typical gap) at 10 of 195 charges, by up to 0.85 eV, though at none in a Mo or W dichalcogenide.", "definitions": "A defect counts as named while its guests stay near their sites and no other atom leaves its own by most of a bond. Other defects of the same atoms, such as swaps, weren't searched in full. Charge transition levels are thermodynamic, between the lowest shapes and spins found at each charge, and include the weakly screened energy of charging a sheet in vacuum. Of the band gaps, only the screened hybrid's and G₀W₀'s have that energy too, so a level just beyond another method's edge (a negative depth) can be inside a free sheet's gap. The screened hybrid's depths can be a few tenths of an eV too large, as its gap is mostly wider than G₀W₀'s and lacks spin–orbit coupling. A substrate or a dielectric would narrow the gap, and make donors and acceptors shallower. A carrier spreads over the cell if its mean weight on the outer half of the atoms is over 60% of that on all. A charge that is only such a carrier isn't counted, and a method that doesn't hold a charge has no value for its levels. A defect that is positive at mid-gap acts as a donor, and one that is negative as an acceptor, while a neutral one may still be a deep trap. There two charges are given where a level lies within 0.1 eV, and a neutral defect's spread carrier counts as given up. The screening length is 2π times the in-plane polarisability. One-electron levels are Kohn–Sham eigenvalues above that method's valence band, aligned by the far atoms with no charge correction. They're among the ten bands on either side of the last filled one, less those that spread over the cell. Without spin or spin–orbit coupling each holds two electrons. HSE06's solid reservoirs have r²SCAN+rVV10's cells, which are scaled to its own minimum unless they hold layers, chains or molecules. In a limit that is rich in one of the host's elements, the monolayer sets the other's, and no further compound is considered. A method in which the monolayer is unstable against its elements has no such limits. Heights count from the bent sheet, and nearest atoms are in Å from the defect's middle, with z along the normal. Moments are Hirshfeld's. A small v is a vacancy.", "notes": ["Sb_ad(0) is counted, in r²SCAN+rVV10 and the runs that start from it, with another shape. There: One Sb lies 3.24 Å beyond the sheet's outer plane of atoms, in a hollow, with 3 S at 3.85 Å. No covalent bond's length joins the Sb to the sheet.", "In HSE06 the level to the charge -2 lies well inside the conduction band, and isn't listed."], "host_values": {"lattice_constants_Å": {"HSE06": [3.598], "r²SCAN+rVV10": [3.577], "rev-vdW-DF2": [3.61]}, "bonds_in_HSE06_Å": {"Ga–S": [2.33], "Ga–Ga": [2.46]}, "band_gap_eV": {"HSE06": 3.24, "screened hybrid": 4.29, "r²SCAN+rVV10": 2.81, "rev-vdW-DF2": 2.43, "r²SCAN+rVV10 with spin–orbit coupling": 2.8, "G₀W₀ from r²SCAN, on HSE06's structure": 4.25}, "valence_band_from_the_vacuum_eV": {"HSE06": -6.78, "screened hybrid": -7.34, "r²SCAN+rVV10": -6.49, "rev-vdW-DF2": -6.45, "r²SCAN+rVV10 with spin–orbit coupling": -6.49}, "static_screening_length_in_r²SCAN+rVV10_Å": 32.8, "carriers_trapped_by_the_perfect_sheet": {"about": "In the same cells and methods, the sheet with no defect was searched for a pair of holes or of electrons that traps itself, from joined atoms and broken bonds, and in HSE06 for a single carrier, from a few distortions. A positive depth means that they are lower trapped than in the band, and a negative one that the state is metastable. No barrier to trapping was calculated, and none of this was checked against a measurement.", "states": [{"carriers": "two electrons", "structure_in_HSE06": "Of the host's atoms, these have drawn together: Ga–Ga from 4.36 to 2.71 Å. Of the host's atoms, these have drawn apart: Ga–S from 2.33 to 3.26 Å and Ga–S from 2.33 to 3.27 Å.", "transition": "(0/-2)", "below_the_conduction_band_eV": {"HSE06": -0.64, "screened hybrid": -0.13, "r²SCAN+rVV10": -0.77}}, {"carriers": "a hole", "structure_in_HSE06": "No bond is made or broken. The largest moment is 0.12 μB, on Ga.", "transition": "(+1/0)", "above_the_valence_band_eV": {"HSE06": -0.27, "screened hybrid": 0.25}}, {"carriers": "two holes", "structure_in_HSE06": "Of the host's atoms, these have drawn apart: Ga–Ga from 2.46 to 4.32 Å.", "transition": "(+2/0)", "above_the_valence_band_eV": {"HSE06": -0.43, "screened hybrid": 0.01, "r²SCAN+rVV10": -0.83}}]}, "formation_energy_eV_per_formula_unit": {"HSE06": -1.55, "r²SCAN+rVV10": -1.46, "rev-vdW-DF2": -1.28}}, "formation_energy_when_neutral_eV": {"caution": "Some of these results are doubtful; see the notes after them.", "from solid Sb (R-3m)": {"HSE06": 2.48, "r²SCAN+rVV10": 2.61, "rev-vdW-DF2": 2.7}, "notes_on_the_results": {"caution": ["At the charge 0, r²SCAN+rVV10 has another shape or spin than HSE06, and rev-vdW-DF2 starts from that."]}}, "energy_released_as_the_free_neutral_atom_joins_the_sheet_eV": {"HSE06": 0.02, "r²SCAN+rVV10": 0.18, "rev-vdW-DF2": 0.22}, "charge_with_the_Fermi_level_at_mid_gap": {"HSE06": "0", "screened hybrid": "0", "r²SCAN+rVV10": "0", "rev-vdW-DF2": "0"}, "charges_stable_within_the_gap": {"HSE06": [1, 0, -1], "screened hybrid": [1, 0, -1]}, "charge_transition_levels": [{"transition": "(+2/+1)", "from_the_vacuum_eV": {"HSE06": -7.27, "screened hybrid": -7.44, "r²SCAN+rVV10": -7.31, "rev-vdW-DF2": -7.13, "r²SCAN+rVV10 with spin–orbit coupling": -7.29}, "above_the_valence_band_eV": {"HSE06": -0.49, "screened hybrid": -0.1, "r²SCAN+rVV10": -0.82, "rev-vdW-DF2": -0.68, "r²SCAN+rVV10 with spin–orbit coupling": -0.8}, "below_the_conduction_band_eV": {"HSE06": 3.73, "screened hybrid": 4.39, "r²SCAN+rVV10": 3.62, "rev-vdW-DF2": 3.11, "r²SCAN+rVV10 with spin–orbit coupling": 3.61}, "notes_on_the_results": {"caution": ["In HSE06 and the screened hybrid the perfect sheet's own level for trapped holes is deeper than this one or within 0.2 eV of it, so in this step the defect holds them little better, if at all."]}}, {"transition": "(+1/0)", "caution": "Some of these results are doubtful; see the notes after them.", "from_the_vacuum_eV": {"HSE06": -5.49, "screened hybrid": -5.52, "r²SCAN+rVV10": -5.41, "rev-vdW-DF2": -5.39, "r²SCAN+rVV10 with spin–orbit coupling": -5.45}, "above_the_valence_band_eV": {"HSE06": 1.29, "screened hybrid": 1.81, "r²SCAN+rVV10": 1.09, "rev-vdW-DF2": 1.06, "r²SCAN+rVV10 with spin–orbit coupling": 1.04}, "below_the_conduction_band_eV": {"HSE06": 1.95, "screened hybrid": 2.48, "r²SCAN+rVV10": 1.72, "rev-vdW-DF2": 1.37, "r²SCAN+rVV10 with spin–orbit coupling": 1.76}, "notes_on_the_results": {"caution": ["At the charge 0, r²SCAN+rVV10 has another shape or spin than HSE06, and rev-vdW-DF2 starts from that."]}}, {"transition": "(0/-1)", "caution": "Some of these results are doubtful; see the notes after them.", "from_the_vacuum_eV": {"HSE06": -3.7, "screened hybrid": -3.69, "r²SCAN+rVV10": -3.68, "rev-vdW-DF2": -4.12, "r²SCAN+rVV10 with spin–orbit coupling": -3.64}, "above_the_valence_band_eV": {"HSE06": 3.08, "screened hybrid": 3.65, "r²SCAN+rVV10": 2.82, "rev-vdW-DF2": 2.33, "r²SCAN+rVV10 with spin–orbit coupling": 2.85}, "below_the_conduction_band_eV": {"HSE06": 0.16, "screened hybrid": 0.64, "r²SCAN+rVV10": -0.01, "rev-vdW-DF2": 0.1, "r²SCAN+rVV10 with spin–orbit coupling": -0.05}, "notes_on_the_results": {"caution": ["At the charge 0, r²SCAN+rVV10 has another shape or spin than HSE06, and rev-vdW-DF2 starts from that."]}}], "agreement_of_the_methods": "HSE06, r²SCAN+rVV10 and rev-vdW-DF2 agree on the sign of the formation energy from the elements, and span 0.22 eV, or 8% of the largest. HSE06, screened hybrid, r²SCAN+rVV10 and rev-vdW-DF2 agree on its charge at mid-gap. From the vacuum, the 4 functionals' (+2/+1) levels span 0.31 eV, or 10% of HSE06's gap. From the vacuum, the 4 functionals' (+1/0) levels span 0.13 eV, or 4% of HSE06's gap. From the vacuum, the 4 functionals' (0/-1) levels span 0.44 eV, or 14% of HSE06's gap.", "states": [{"charge": 2, "method": "HSE06", "net_spin_μB": 1, "structure": "One Sb lies 1.80 Å beyond the sheet's outer plane of atoms, bridging two atoms, with 2 S at 2.51 Å.", "largest_moments_μB": ["Sb 0.79"], "Bader_charges_e": ["Sb +1.04"], "one_electron_levels_in_the_gap_eV": {"HSE06": ["1.94 (×2): up, empty, 42% on Sb, 30% on S, 28% on Ga", "3.07: up, empty, 56% on Ga, 38% on S, 6% on Sb", "3.23: up, empty, 64% on Ga, 35% on S", "1.23: down, empty, 67% on Sb, 21% on S, 13% on Ga", "2.12: down, empty, 34% on Ga, 34% on Sb, 32% on S", "2.15: down, empty, 45% on Sb, 28% on Ga, 27% on S", "3.09: down, empty, 54% on Ga, 38% on S, 8% on Sb"], "r²SCAN+rVV10 with spin–orbit coupling": ["0.73: empty", "1.33: empty", "1.40: empty", "1.64: empty", "1.67: empty", "2.61 (×2): empty", "2.65 (×2): empty", "2.75 (×2): empty"]}, "charge_correction_eV": 3.38, "nearest_atoms": ["Sb 0.00 0.00 4.00", "S 0.82 -1.46 2.13", "S -0.87 1.46 2.14", "Ga -1.10 -0.62 0.93", "S 2.70 1.57 2.25", "S -2.73 -1.57 2.23"]}, {"charge": 1, "method": "HSE06", "net_spin_μB": 2, "structure": "One Sb lies 2.34 Å beyond the sheet's outer plane of atoms, in line with a site of S along the normal, with 1 S at 2.49 Å.", "largest_moments_μB": ["Sb 1.78", "S 0.06"], "Bader_charges_e": ["Sb +0.61"], "one_electron_levels_in_the_gap_eV": {"HSE06": ["2.68: up, empty, 37% on Ga, 35% on Sb, 28% on S", "2.05 (×2): down, empty, 77% on Sb, 14% on S, 8% on Ga", "2.92: down, empty, 53% on Ga, 32% on S, 15% on Sb"], "r²SCAN+rVV10 with spin–orbit coupling": ["1.39: empty", "1.80: empty", "2.26: empty", "2.50: empty"]}, "charge_correction_eV": 0.9, "nearest_atoms": ["Sb 0.00 0.00 4.60", "S 0.00 0.00 2.12", "Ga 0.00 -2.23 1.16", "Ga 1.93 1.12 1.16", "Ga -1.94 1.12 1.16"], "next_states_found": [{"higher_by_eV": {"HSE06": 0.42}, "net_spin_μB": 0, "structure": "One Sb lies 1.90 Å beyond the sheet's outer plane of atoms, bridging two atoms, with 2 S at 2.57 Å."}]}, {"charge": 0, "method": "HSE06", "net_spin_μB": 3, "structure": "One Sb lies 3.83 Å beyond the sheet's outer plane of atoms, in a hollow, with 3 S at 4.36 Å. No covalent bond's length joins the Sb to the sheet.", "largest_moments_μB": ["Sb 2.91"], "Bader_charges_e": ["Sb +0.01"], "one_electron_levels_in_the_gap_eV": {"HSE06": ["0.66 (×2): up, filled, 97% on Sb", "0.74: up, filled, 89% on Sb, 8% on S"], "r²SCAN+rVV10 with spin–orbit coupling": ["0.51: filled", "0.88: filled", "0.93: filled"]}, "nearest_atoms": ["Sb 0.00 0.00 6.13", "S -1.80 1.04 2.30", "S 1.80 1.04 2.30", "S 0.00 -2.08 2.30", "Ga 0.00 2.08 1.23", "Ga -1.80 -1.04 1.23", "Ga 1.80 -1.04 1.23"], "next_states_found": [{"higher_by_eV": {"HSE06": 0.44}, "net_spin_μB": 1, "structure": "One Sb lies 2.41 Å beyond the sheet's outer plane of atoms, in line with a site of S along the normal, with 1 S at 2.48 Å."}, {"higher_by_eV": {"HSE06": 1.04}, "net_spin_μB": 3, "structure": "One Ga lies 1.88 Å outwards from a site of Ga, with 3 S at 2.34 Å and 1 Sb at 2.61 Å. From it, that site's other neighbours are 1 Ga at 4.38 Å. One Sb lies 3.42 Å beyond the sheet's outer plane of atoms, in line with a site of Ga along the normal, with 1 Ga at 2.61 Å."}]}, {"charge": -1, "method": "HSE06", "net_spin_μB": 2, "structure": "One Ga lies 1.79 Å outwards from a site of Ga, with 3 S at 2.34 Å and 1 Sb at 2.63 Å. From it, that site's other neighbours are 1 Ga at 3.83 Å. One Sb lies 3.35 Å beyond the sheet's outer plane of atoms, in line with a site of Ga along the normal, with 1 Ga at 2.63 Å.", "largest_moments_μB": ["Sb 1.86", "Ga 0.07"], "Bader_charges_e": ["Ga +1.05", "Sb -0.07"], "one_electron_levels_in_the_gap_eV": {"HSE06": ["0.04 (×2): up, filled, 58% on S, 32% on Ga, 10% on Sb", "0.14: up, filled, 53% on S, 35% on Ga, 12% on Sb", "0.34 (×2): up, filled, 73% on Sb, 16% on S, 11% on Ga", "0.88: up, filled, 51% on S, 49% on Ga", "0.08 (×2): down, filled, 65% on S, 35% on Ga", "0.30: down, filled, 40% on S, 34% on Ga, 26% on Sb", "0.88: down, filled, 51% on S, 49% on Ga", "2.84 (×2): down, empty, 76% on Sb, 14% on Ga, 10% on S"], "r²SCAN+rVV10 with spin–orbit coupling": ["0.07 (×3): filled", "0.14 (×2): filled", "0.37: filled", "0.51: filled", "0.88 (×2): filled", "2.24: empty", "2.55: empty"]}, "charge_correction_eV": 0.81, "nearest_atoms": ["Ga 0.00 -0.01 3.07", "Sb -0.01 0.01 5.70", "Ga 0.00 -0.01 -0.76", "S -1.95 -1.14 2.47", "S 1.96 -1.13 2.47", "S 0.00 2.25 2.47", "Ga -1.78 3.08 1.22", "Ga 3.57 0.00 1.21", "Ga 1.79 3.08 1.21", "Ga -1.77 -3.09 1.22", "Ga -3.56 0.00 1.22", "Ga 1.78 -3.09 1.22"], "next_states_found": [{"higher_by_eV": {"HSE06": 0.21}, "net_spin_μB": 0, "structure": "One Ga lies 1.90 Å outwards and 0.11 Å sideways from a site of Ga, with 3 S at 2.32 (×2) and 2.51 Å and 1 Sb at 2.52 Å. From it, that site's other neighbours are 1 Ga at 3.93 Å. One Sb lies 2.40 Å beyond the sheet's outer plane of atoms, in line with a site of S along the normal, with 1 Ga at 2.52 Å and 1 S at 2.54 Å."}]}], "lowest_neutral_shapes_of_the_search": [{"method": "r²SCAN+rVV10, roughly, in the small cell", "above_the_lowest_eV": 0.0, "net_spin_μB": 3, "structure": "One Sb lies 3.27 Å beyond the sheet's outer plane of atoms, in a hollow, with 3 S at 3.87 (×2) and 3.90 Å. No covalent bond's length joins the Sb to the sheet."}, {"method": "r²SCAN+rVV10, roughly, in the small cell", "above_the_lowest_eV": 0.32, "net_spin_μB": 1, "structure": "One Sb lies 2.36 Å beyond the sheet's outer plane of atoms, in line with a site of S along the normal, with 1 S at 2.47 Å."}, {"method": "r²SCAN+rVV10, roughly, in the small cell", "above_the_lowest_eV": 0.69, "net_spin_μB": 1, "structure": "One S lies 0.48 Å outwards and 1.05 Å sideways from a site of S, with 2 Ga at 2.34 Å and 1 Sb at 2.42 Å. From it, that site's other neighbours are 1 Ga at 3.47 Å. One Sb lies 1.54 Å outwards and 1.11 Å sideways from a site of S, with 1 S at 2.42 Å and 1 Ga at 2.61 Å."}, {"method": "r²SCAN+rVV10, roughly, in the small cell", "above_the_lowest_eV": 1.08, "net_spin_μB": 1, "structure": "One Ga lies 1.85 Å outwards from a site of Ga, with 3 S at 2.33 Å and 1 Sb at 2.60 Å. From it, that site's other neighbours are 1 Ga at 4.27 Å. One Sb lies 3.37 Å beyond the sheet's outer plane of atoms, in line with a site of Ga along the normal, with 1 Ga at 2.60 Å."}], "run_times": ["r²SCAN+rVV10 single point in our DFT code (48 atoms): 14 s on 4 vCPUs (AMD EPYC).", "r²SCAN+rVV10 rough relaxations of the search, up to eight in turn, in our DFT code, 24 runs (49 atoms): 54 to 4,737 s each on 4 vCPUs (AMD EPYC, Intel Xeon).", "relaxations with a learned potential, and not DFT (49 atoms): 6 s on one shared H100.", "relaxations with the learned potential PET-MAD, and not DFT (49 atoms): 80 s on 16 vCPUs (Intel Xeon).", "r²SCAN+rVV10 single point in our DFT code, 7 runs (144 to 145 atoms): 38 to 328 s each on 16 vCPUs (AMD EPYC, Intel Xeon).", "r²SCAN+rVV10 relaxation in our DFT code, 11 runs (145 atoms): 75 to 492 s each on 16 vCPUs (AMD EPYC, AMD EPYC 9755, AMD EPYC 9R45, Intel Xeon).", "HSE06 single point in our DFT code (144 atoms): 14 s on one H200.", "HSE06 relaxation in our DFT code, 16 runs (145 atoms): 239 to 2,547 s each on 16 vCPUs (AMD EPYC, Intel Xeon, Intel Xeon 6975P-C).", "HSE06 search for a lower electronic state in our DFT code, 5 runs (145 atoms): 32 to 74 s each on one H100.", "r²SCAN+rVV10 search for a lower electronic state in our DFT code, 5 runs (145 atoms): 194 to 1,447 s each on 16 vCPUs (AMD EPYC, Intel Xeon).", "screened hybrid single point in our DFT code (144 atoms): 35 s on one H200.", "screened hybrid single point with a search for a lower electronic state in our DFT code, 5 runs (145 atoms): 93 to 195 s each on one H100.", "rev-vdW-DF2 single point in our DFT code (144 atoms): 43 s on 16 vCPUs (AMD EPYC).", "rev-vdW-DF2 relaxation with a search for a lower electronic state in our DFT code, 5 runs (145 atoms): 128 to 554 s each on 16 vCPUs (AMD EPYC, Intel Xeon).", "r²SCAN+rVV10 spin–orbit single point in our DFT code (144 atoms): 12 s on one H200.", "r²SCAN+rVV10 spin–orbit single point with a search for a lower electronic state in our DFT code, 5 runs (145 atoms): 38 to 48 s each on one H100."]}